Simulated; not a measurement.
{"formula": "Ag7VF12", "space_group": "R-3", "property": "relaxed structure and formation energy", "method": {"name": "r²SCAN", "program": "dft", "known_error": "On oxides and halides in our tests, it missed measured formation enthalpies by 0.07 eV per atom and volumes by 1% on average. Its competing phases and elements may have used any of our builds. Put on one zero, their energies agreed within 0.13 meV per atom in nine of ten, but about one magnetic run in fifty ended in another state."}, "notes": ["A learned potential took the relaxation's first steps, and DFT finished it. No distortion of lower symmetry was looked for, except any that an order of spins or orbitals brings, so the crystal may be unstable against one.", "The hull is built from a list of measured and predicted phases of these elements, in the same method. Most of those were relaxed by a learned potential and then loosely by DFT, which in a few left the potential's cell as it was.", "In our tests the cohesive energies of 22 transition metals missed by 0.4 eV per atom on average, and a compound carries its elements' errors in proportion.", "A label such as Ag1 counts that element's sites, in the structure's order.", "The formation energy is relative to fcc Ag, bcc V and F₂ molecules.", "Our list of phases has no other structure of this formula, so none was compared.", "r²SCAN can choose the wrong magnetic order, or give one to a crystal that really has none."], "caution": "Some of these results are doubtful; see the notes after them.", "structure": {"cell": {"a": 10.376, "c": 9.678}, "sites": [["Ag", "3a", 0, 0, 0], ["Ag", "18f", 0.0684, 0.4419, 0.8198], ["V", "3b", 0, 0, 0.5], ["F", "18f", -0.0506, 0.8368, 0.6052], ["F", "18f", 0.1261, 0.6774, 0.7755]], "relaxed_in": "r²SCAN", "before_relaxation": {"source": "a calculated one from the Alexandria database", "space_group": "R-3", "cell": {"a": 13.139, "c": 6.506}, "sites": [["Ag", "3a", 0, 0, 0], ["Ag", "18f", 0.0058, 0.4272, 0.818], ["V", "3b", 0, 0, 0.5], ["F", "18f", 0.0134, 0.8912, 0.671], ["F", "18f", 0.045, 0.6107, 0.7845]]}}, "values": {"formation_energy_eV_per_atom": -1.687, "energy_above_hull_meV_per_atom": 31, "cohesive_energy_eV_per_atom": 3.45, "band_gap_eV": 0.21, "gap_is_direct": true, "least_direct_gap_eV": 0.21, "density_g_per_cm3": 5.71, "volume_Å3_per_atom": 15.04, "magnetic_order": "ferrimagnetic", "kind_of_order_is_decided_in_this_method": false, "net_moment_μB_per_formula_unit": 0.0, "dimensions_of_bonding": 3, "is_polar": false, "nearest_neighbours_Å": {"V–F": 1.81, "Ag–F": 2.2}, "neighbours": {"Ag1": "6 F at 2.45 Å and 6 Ag at 2.96 Å [AgF₆ octahedron, angles 77 to 103°]", "Ag2": "7 F (2 at 2.20 to 2.25 and 5 at 2.57 to 2.75 Å, the nearest two 173° apart) and 1 Ag at 2.96 Å", "V": "6 F at 1.81 Å [VF₆ octahedron]", "F1": "1 V at 1.81 Å and 3 Ag (1 at 2.59 and 2 at 2.75 Å)", "F2": "5 Ag at 2.20 to 2.64 Å"}, "shortest_distances_of_other_pairs_Å": {"Ag–V": 3.74}, "lowest_mixture_of_other_formulas": [{"formula": "AgF", "space_group": "P6_3/mmc", "share_of_atoms": 0.6, "formation_energy_eV_per_atom": -1.159, "structure_is_from": "our own calculations"}, {"formula": "AgVF6", "space_group": "R-3", "share_of_atoms": 0.4, "formation_energy_eV_per_atom": -2.557, "structure_is_from": "Alexandria"}], "energy_above_that_mixture_meV_per_atom": 31}, "notes_on_the_results": {"notes": ["The crystal's relaxation moved far from the starting structure.", "Through its 6 F, Ag1 shares faces with 6 Ag, and corners with 6 Ag (Ag–F–Ag 167°). Through its 7 F, Ag2 shares a face with 1 Ag, edges with 8 Ag and 1 V, and corners with 3 Ag and 1 V. Through its 6 F, V shares edges with 6 Ag, and corners with 6 Ag.", "The AgF in the mixture lies 20 meV per atom below a measured form, which is in space group Fm-3m (COD 9008598).", "The magnetic order is undecided, since the lowest states are too close to rank with confidence.", "The band gap is direct, at the zone-boundary point k = (0.5, 0, 0.5). Both edges of the gap belong to the spin of the positive moments. Here k is in the reciprocal axes of the conventional cell.", "In r²SCAN, a gap as narrow as this crystal's is often half the real one, or less."]}, "run_times": {"relaxation_and_ground_state": ["The learned potential PET-OMat, first guess at the structure, which DFT may not use (20 atoms): 10 s on 4 vCPUs (Intel Xeon).", "r²SCAN single point, 2 runs (20 atoms): 17 s (112 k-points, light settings) and 25 s (32 k-points, spin-polarised) on 4 vCPUs (AMD EPYC).", "r²SCAN single point, 29 runs (spin-polarised, light settings): from 6 s (20 atoms, 100 k-points) to 7.8 min (80 atoms, 32 k-points) on 16 vCPUs, summing to 29 min.", "r²SCAN relaxation, 10 runs: from 9 s (20 atoms, 81 k-points, 2 steps) to 29 min (40 atoms, 160 k-points, spin-polarised, 36 steps) on 16 vCPUs (AMD EPYC), summing to 39 min.", "r²SCAN single point with band energies, 2 runs (20 atoms, 160 k-points, spin-polarised): 17 s (bands at 7 k-points) and 29 s (bands at 79 k-points) on 16 vCPUs (AMD EPYC).", "Together these used 19 vCPU-hours."]}}